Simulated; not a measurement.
{"formula": "Tl2HgReCl8", "space_group": "P-1", "property": "orbital make-up of the electronic states", "method": {"name": "r²SCAN+rVV10, with Löwdin's projections of the states", "program": "our DFT code", "known_error": "In our tests on 61 crystals, our DFT code and VASP agreed within 0.05 eV on a centre and 1 point on a share nine times in ten, but another choice of orbitals often changes a share by 10 to 60% of itself, and typically moves a centre by 0.1 eV, or by 0.3 for an early metal's d and 0.7 for a metal's p."}, "notes": ["Our DFT code projects the states on free atoms' orbitals, made orthogonal by Löwdin's method, and our own script averages over energy, so counts and shares are approximate.", "A shell's centre is the mean energy of the middle 80% of its filled states, over all its element's atoms, and its marks are the means around their 10% and 90% points. Its count includes its share of the bonds, so a formally empty shell has one too.", "Energies are from the valence-band top, and states are counted down to −12 eV, or −17 for Tl 6s, Tl 6p, Hg 5d and Cl 3p. A shell may have gaps between its marks, so its centre is a mean and needn't be a level. Weight in a distant band can pull a mark far out, and the centre too.", "The shares of the highest filled and the lowest empty state are means over any states that are degenerate with them. Those within 0.3 eV can differ, since a flatter band nearby can outweigh that state.", "The rest of the states lies in shells that aren't named, such as most elements' outer s, or in no orbital, as between the atoms. Most metals' empty p shells aren't projected on, so their neighbours' counts and shares take in part of that weight.", "These states are calculated without spin–orbit coupling, which would split Hg 5d, Re 5d and Tl 6p.", "The remaining notes are on the crystal's structure and ground state.", "Without a U, the gap in r²SCAN+rVV10 of a compound with moments on an open d shell can be several times too narrow.", "With spin–orbit coupling a gap in r²SCAN+rVV10 is usually too narrow, so it needn't be nearer the real one than the gap without.", "The magnetic orders were compared without spin–orbit coupling, which is strong on Re, and can change which is lowest.", "r²SCAN+rVV10 can choose the wrong magnetic order, or give one to a crystal that really has none."], "structure": {"cell": {"a": 6.607, "b": 6.848, "c": 8.934, "alpha": 74.37, "beta": 71.22, "gamma": 64.26}, "sites": [["Tl", "2i", 0.3782, 0.3944, 0.3137], ["Hg", "1a", 0, 0, 0], ["Re", "1b", 0, 0, 0.5], ["Cl", "2i", 0.148, 0.6285, 0.6147], ["Cl", "2i", 0.1849, 0.6284, 0.9999], ["Cl", "2i", 0.2089, 0.0831, 0.6279], ["Cl", "2i", 0.3105, 0.9326, 0.2697]], "relaxed_in": "r²SCAN+rVV10", "starting_structure": "a calculated one from the Alexandria database"}, "values": {"filled_shells": {"Tl 6s": {"electrons_per_atom": 2.0, "centre_eV": -3.46, "lower_mark_eV": -5.4, "upper_mark_eV": -1.1}, "Tl 6p": {"electrons_per_atom": 0.8, "centre_eV": null, "lower_mark_eV": null, "upper_mark_eV": -1.6}, "Hg 5d": {"electrons_per_atom": 9.9, "centre_eV": -6.67, "lower_mark_eV": -7.5, "upper_mark_eV": -5.3}, "Re 5d": {"electrons_per_atom": 5.0, "centre_eV": -3.06, "lower_mark_eV": -5.1, "upper_mark_eV": -0.2}, "Cl 3p": {"electrons_per_atom": 5.4, "centre_eV": -2.91, "lower_mark_eV": -5.0, "upper_mark_eV": -1.4}}, "shares_within_0.3_eV_of_the_valence_band_top_percent": {"Re 5d": 50, "Cl 3p": 42, "Tl 6s": 4, "Tl 6p": 2, "the rest": 1}, "shares_within_0.3_eV_of_the_conduction_band_bottom_percent": {"Re 5d": 73, "Cl 3p": 19, "Tl 6p": 3, "the rest": 4}, "shares_of_the_highest_filled_state_percent": {"Re 5d": 46, "Cl 3p": 44, "Tl 6s": 8, "Tl 6p": 2, "the rest": 1}, "shares_of_the_lowest_empty_state_percent": {"Re 5d": 69, "Cl 3p": 18, "Tl 6p": 5, "Hg 5d": 1, "the rest": 7}}, "ground_state": {"method": "r²SCAN+rVV10", "program": "our DFT code", "energy_above_hull_meV_per_atom": 41, "magnetic_order": "antiferromagnetic"}, "notes_on_the_results": {"notes": ["Part of Tl 6p lies far down, among the s bands, which pull its lower mark down to −15.5 eV, and can pull its centre too, which comes out at −6.10 eV, so neither is given as a value."]}, "run_times": {"this_property": ["Our DFT code, r²SCAN+rVV10 single point with density of states (24 atoms, 36 k-points, 315-point k-mesh for the density of states, spin-polarised): 2.5 min on 16 vCPUs (Intel Xeon)."]}}